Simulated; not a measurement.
{"formula": "La4AgC", "space_group": "C2/c", "property": "plasma frequency and Fermi velocity", "method": {"name": "r²SCAN", "program": "The DFT code and BoltzTraP2 26.3.1", "known_error": "In our tests on 28 metals, its plasma frequencies missed the measured ones by 13% in the median and were mostly too high, most of all in the magnets Fe and FeSn, at 1.7 and 2.6 times the measured."}, "notes": ["BoltzTraP2 interpolated the bands from 1271 irreducible k-points. The sums over the Fermi surface are at 300 K, without spin–orbit coupling. The plasma frequency is Drude's, unscreened. All electrons are taken to have one mean free path λ, which isn't calculated. Correlations that make electrons heavier are left out.", "These are the figures of the magnetic order that is given, and can change much with that order.", "The remaining notes are on the crystal's structure and ground state.", "r²SCAN can give a metal moments that are too large, or that the real one lacks, and can choose the wrong order."], "values": {"plasma_frequency_eV": 2.01, "rms_fermi_velocity_1e5_m_per_s": 2.41, "resistivity_times_mean_free_path_1e-16_ohm_m2": 31.5, "lowest_plasma_frequency_eV": 1.81, "highest_plasma_frequency_eV": 2.2, "resistivity_times_mean_free_path_along_best_axis_1e-16_ohm_m2": 28.2, "resistivity_times_mean_free_path_along_worst_axis_1e-16_ohm_m2": 36.1, "spin_polarisation_of_current_percent": -5}, "structure": {"cell": {"a": 14.721, "b": 6.536, "c": 7.506, "beta": 106.97}, "sites": [["La", "8f", 0.0939, 0.0946, 0.947], ["La", "8f", 0.1843, 0.4341, 0.6577], ["Ag", "4e", 0, 0.3655, 0.25], ["C", "4c", 0.25, 0.25, 0]], "relaxed_in": "r²SCAN", "starting_structure": "a calculated one from the Alexandria database"}, "ground_state": {"method": "r²SCAN", "program": "dft", "energy_above_hull_meV_per_atom": 71, "magnetic_order": "ferromagnetic", "kind_of_order_is_decided_in_this_method": false}, "notes_on_the_results": {"notes": ["The plasma frequency is 2.20 eV at 11° from c, 2.01 at 11° from the normal to the bc plane and 1.81 along b, with a root mean square of 2.01.", "The resistivity times λ is 28.2 × 10⁻¹⁶ Ω m² at 14° from c, 31.1 at 14° from the normal to the bc plane and 36.1 along b, with a harmonic mean of 31.5.", "The mean plasma frequency is 1.39 eV for the majority spin and 1.46 eV for the minority spin, which add in squares. In these sums the two spins have 0.44 and 0.33 states per eV and atom, with root-mean-square velocities of 2.19 and 2.67 × 10⁵ m/s. With one relaxation time, the current's spin polarisation is 5%, in favour of the minority spin."]}, "run_times": {"this_property": ["r²SCAN single point with band energies, 8 runs (12 atoms, 280 k-points, spin-polarised): from 65 s (bands at 72 k-points) to 1.9 min (bands at 320 k-points) on 16 vCPUs (AMD EPYC), summing to 12 min.", "BoltzTraP2, band interpolation and Boltzmann transport, 4 runs (12 atoms, 16 bands): from 4 s (72 irreducible k-points) to 11 s (1,271 irreducible k-points) on 4 vCPUs (AMD EPYC), summing to 24 s.", "Together these used 3.2 vCPU-hours."]}}